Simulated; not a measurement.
{"formula": "Mg2CdSe3", "space_group": "Cc", "property": "self-trapping of a carrier as a small polaron", "of": {"carrier": "electron"}, "method": {"name": "r²SCAN+rVV10 supercell at one k-point, searched from several distortions in PBEsol, with the carrier's self-interaction avoided by taking its energy from an orbital of the distorted, neutral cell and its forces from a run with a twentieth of it", "program": "VASP 6.6.1, with our DFT code for the permittivities", "known_error": "In 34 cases in oxides and halides, of which only three were free holes, it agreed with measurement on whether a carrier traps itself."}, "notes": ["A starting distortion around a single atom was calculated for Cd, and for no other element.", "Only a few of the crystal's bonds and sites were distorted, so a trap elsewhere isn't ruled out.", "The remaining notes are on the crystal's structure and ground state.", "The gap in r²SCAN+rVV10 is typically 20 to 30% too narrow, by our tests."], "structure": {"cell": {"a": 7.327, "b": 12.691, "c": 7.33, "beta": 109.48}, "sites": [["Mg", "4a", 0, 0.0828, 0], ["Mg", "4a", 0.0017, 0.2488, 0.5], ["Cd", "4a", 0.0019, 0.415, 0.001], ["Se", "4a", 0.3707, 0.0874, 0.1184], ["Se", "4a", 0.373, 0.2552, 0.6287], ["Se", "4a", 0.385, 0.4168, 0.129]], "relaxed_in": "r²SCAN+rVV10", "starting_structure": "a calculated one from the Alexandria database"}, "values": {"trapping_energy_eV": 0.0}, "ground_state": {"method": "r²SCAN+rVV10", "program": "our DFT code", "energy_above_hull_meV_per_atom": 17, "magnetic_order": "none"}, "notes_on_the_results": {"notes": ["The supercell has 48 atoms, and its images lie 11.2 Å apart. In that cell, at one mean-value k-point, away from Γ, VASP relaxed two starting distortions with PBEsol, in which none bound the electron, and then the likeliest of them with r²SCAN+rVV10. In r²SCAN+rVV10, at that k-point, the undistorted cell's lowest empty orbital is 61% on Se, 28% on Cd and 11% on Mg, counting only what lies within spheres about the atoms, which would miss much of it if it is s-like.", "No self-trapped electron was found. From the likeliest starting structure it spread too far to count as localised in both functionals, even when the forces that it exerts on the atoms were artificially increased. So the trapping energy is given as 0. A large polaron, wider than the cell, isn't ruled out."]}, "run_times": {"this_property": ["Our DFT code, r²SCAN single point, 2 runs (12 atoms): 19 s (36 k-points) and 56 s (5×5×5 k-mesh) on 4 vCPUs (Intel Xeon).", "Our DFT code, r²SCAN single point with band energies, 2 runs (12 atoms, 36 k-points): 28 s (bands at 13 k-points) and 73 s (bands at 78 k-points) on 4 vCPUs (Intel Xeon).", "Our DFT code, r²SCAN DFPT Γ-point phonons, permittivity and Born charges with their ground state (12 atoms, 60 k-points, further k-points of its own for the field's response): 1.8 min on 16 vCPUs (AMD EPYC).", "pydefect, finite-size charge corrections: 2 s on 4 vCPUs (AMD EPYC)."]}}